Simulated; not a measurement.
{"formula": "GeSe", "space_group": "Pnma", "property": "the electronic and static permittivities, Born charges and optical vibrations at Γ", "method": {"name": "the dielectric response, starting from the crystal as relaxed in revPBE+D3", "program": "our DFT code", "run_in": "revPBE+D3", "as_run": ["Our DFT code calculated the response to a field and the vibrations at Γ by perturbation theory in revPBE+D3, for the relaxed crystal. The k-mesh may be coarse for the vibrations. It wasn't refined further, since a small error in their forces would change the static permittivity by under 4%."], "by_quantity": ["birefringence: revPBE+D3, of the electrons alone, at long wavelengths; in size", "refractive index: revPBE+D3, of the electrons alone, at long wavelengths"], "in_general": "Perturbation theory gives the electronic permittivity and, except in most magnets, the Born charges. Where it can't take the ground state's functional, another stands in. Harmonic vibrations give the ions' part. Against measurements, r²SCAN's electronic permittivity was typically 5% off (HSE06's 2%), at worst 31% high or 66% low, and the top frequency 3%. Across 120 crystals, r²SCAN's static permittivity was typically 4% off below 20, and 21% above. Our DFT code gives the electrons' response and force constants. A repeat uses VASP. Our own scripts take slopes where runs give only forces or Berry phases, impose symmetry and sum rules, find the modes, and apply Gonze and Lee's formulas.", "caveats": ["In our tests r²SCAN's ε∞ was 7% above measurement in GaAs, but 29% in Cu₂O, whose band edge has d states."]}, "notes": ["Our DFT code calculated the response to a field and the vibrations at Γ by perturbation theory in revPBE+D3, for the relaxed crystal. The k-mesh may be coarse for the vibrations. It wasn't refined further, since a small error in their forces would change the static permittivity by under 4%."], "caution": "Some of these results are doubtful; see the notes after them.", "structure": {"cell": {"a": 10.958, "b": 3.877, "c": 4.444}, "sites": [["Ge", "4c", 0.1232, 0.25, 0.1127], ["Se", "4c", 0.3548, 0.25, 1.0006]], "relaxed_in": "revPBE+D3", "starting_structure": "a measured one from the Crystallography Open Database"}, "values": {"electronic_permittivity": 16.21, "static_permittivity": 26.3, "refractive_index": 4.026, "birefringence": 0.266, "lowest_optical_vibration_at_Γ_in_cm⁻¹": 30, "highest_vibration_at_Γ_without_the_longitudinal_shift_in_cm⁻¹": 218, "highest_vibration_at_Γ_with_the_longitudinal_shift_in_cm⁻¹": 218}, "notes_on_the_results": {"notes": ["Electronic permittivity ε∞, with the ions held: 15.25 along a, 17.40 along b and 15.99 along c, with a mean of 16.21. Well below the gap and above the vibrations, the mean gives a refractive index of 4.026, and the birefringence is 0.266. Light that passes straight through the layers has indices of 3.998 and 4.171, which differ by 0.172. In revPBE+D3, whose gaps are usually too narrow, the least direct gap is only 0.96 eV, so the index and the figures that follow from it may be too large. In our tests r²SCAN's ε∞ was 7% above measurement in GaAs, but 29% in Cu₂O, whose band edge has d states.", "Born charges in e, as means over directions: Ge +2.90 (principal values +2.23, +3.13 and +3.35), Se −2.90 (principal values −3.37, −3.35 and −1.98).", "Static permittivity, with the ions free and the cell held: 22.8 along a, 32.3 along b and 23.7 along c, with a mean of 26.3. For a field straight across the layers it is 22.8. Of the 10.0 that the ions add to the mean, 4.95 comes from the vibration at 144 cm⁻¹ (kinetic energy 52% Ge and 48% Se), 1.78 from that at 175 cm⁻¹ (51% Se and 49% Ge) and 1.59 from that at 182 cm⁻¹ (56% Ge and 44% Se). The lowest vibration that adds 0.1 or more is at 79 cm⁻¹ (52% Se and 48% Ge), and adds 0.47. The polar vibrations' mean frequency, weighted by what each adds and taken over inverse squares, is 140 cm⁻¹.", "Optical vibrations at Γ, without the longitudinal shift, run from 30 to 218 cm⁻¹, and number 21. The lowest one's kinetic energy is 51% Ge and 49% Se, and the highest one's 51% Se and 49% Ge. With the field that a long polar wave brings, the polar vibrations reach 214 cm⁻¹ at most, so the highest frequency is still the 218 of one that isn't polar."], "on_the_method": {"caveats": ["In revPBE+D3, whose gaps are usually too narrow, the least direct gap is only 0.96 eV, so the index and the figures that follow from it may be too large.", "D3's coefficients change steeply with this crystal's size, which may have given it a false cell, energy, modulus or magnetic order."]}}, "run_times": {"this_calculation": ["Our DFT code, revPBE+D3 DFPT Γ-point phonons, permittivity and Born charges with their ground state (8 atoms, 120 k-points, 2,000-point non-uniform k-mesh for the field's response in a reduced basis): 7.3 min on 16 vCPUs (AMD EPYC)."]}}